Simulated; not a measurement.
{"film": "amorphous In–Ga oxide (In:Ga = 2:1)", "defect": "one added F", "series": "Added F atoms in amorphous In–Ga oxide (In:Ga = 2:1), from site to site", "method": "Plane-wave PAW DFT in our DFT code, at the one k-point (¼, ¼, ¼) and at the film's own fixed lattice. r²SCAN found the structures, with the middle of a smooth cutoff at 330 eV in the searches and then at 540 eV. HSE06, DD-PBE0 and HISS are single points at those structures, at 510 eV. DD-PBE0 has 1/ε∞ = 0.259 of exact exchange, by the film's calculated ε∞, and HISS is a double range-separated hybrid. An even number of electrons was relaxed without spin, and then tested for a lower magnetic state in r²SCAN, but not in the hybrids. \"HSE06, relaxed\" is no single point, but has each structure converged again in HSE06. At each charge DFT relaxed starting structures about the site. Where a first round of those gave a form of the wanted sort, with an even number of electrons, a learned potential proposed more. The lowest form of that sort was taken, which needn't be the lowest in the cell. Where hops were searched, it then settled, step by step, into any lower minimum that it reaches with its charge kept, either over less than 0.2 eV or, if that minimum is no hop away, by a way no higher than its lowest hop. The film wasn't annealed about it. Only the ion F⁻ was searched, between the film's atoms or in the place of an O that it pushes out. The first starts lay within about 3.5 Å of the chosen O, and were followed wherever they relaxed to. A formation energy has the Fermi level at the same method's conduction edge, counts F from ½F₂ at rest, and has Kumagai and Oba's correction for a charge's images. The edges are from a 2×2×2 mesh through Γ. Electrons that spread over more than a quarter of the atoms are the band's, and give no value. Atoms' charges and spins, lengths and harmonic wavenumbers are r²SCAN's, the last with all but the defect's own atoms held. A free energy adds the ideal gases, those atoms' modes and an O₂'s spin states, less the chosen O's three modes for each O of the film that those atoms include or replace, and no other change in the film's vibrations or edges. To see whether the glass itself had relaxed, each of r²SCAN's forms was undone and relaxed, which can miss a gain. A form one hop away wasn't, and may include one. It's the end of a hop that was recorded, and others may end lower. In, Ga and Zn count as bonded to O, F or N within 2.65, 2.35 and 2.5 Å, and to Cl within 0.35 more. Two anions are bonded within 2.1 Å, or 2.3 with Cl. A metal's count of O leaves out an added O₂. Its bond to O is broken or made if it passes that length by 0.15 Å on both sides. Coordinates are in Å from the middle of the defect's anions, or from the O that has most of a lone hole, as are a form's distances to the chosen site and to other forms. The film's change leaves out any atom that is added or taken out, with its bonds.", "film's_making": "The film is modelled by 8 cubic, periodic and stoichiometric cells of 180 atoms, with no surface and no hydrogen of their own. A learned potential cooled each from a melt, at 10 K/ps from 1,900 to 700 K, at no pressure. r²SCAN relaxed the cells to zero pressure, though a cube keeps a shear stress of about 1 GPa, and aged them: it put a vacancy (neutral, and +2) or a proton at each O, or a hydride beside each metal atom, relaxed, undid that and relaxed again, and kept any form that was over 0.04 eV lower with no O–O or metal–metal bond. A wider search can still find lower ones. A sputtered or ALD film isn't made so, and its structure may differ.", "known_errors": "At 30 sites of ten such defects in three compositions, r²SCAN's search was repeated with up to twice the starts and other random shakes. Of their 55 forms, 51 kept their energy within 0.05 eV. The other four differed by 0.3 to 0.5 eV (20 to 35% of r²SCAN's mean gap), two each way, so a search can miss a lower form. In cells four times as large, relaxed again in r²SCAN at the lower cutoff and with no new search, 55 formation energies moved by 0.13 eV, and 39 levels by 0.12 (root mean squares; both about 9% of that gap). Those of charged added O, of two holes and of two trapped electrons moved by up to 0.5. At the same structures, 16 r²SCAN levels differed in VASP by 0.04 eV, and 47 formation energies by 0.08 (root mean squares; 3 and 6% of that gap).", "lab_check": "No energy or level of this defect in an amorphous film was compared with a measurement, so those and their trends with composition are unchecked. In crystals, the enthalpies of making ZnF₂ and GaF₃ from their metals' oxides and F₂, with O₂ given off, were compared with measured ones, at 298 K and with r²SCAN's harmonic modes. HSE06's were 2.5% off (0.05 eV for each F; a root mean square), within our bar of 0.2 eV, r²SCAN's and DD-PBE0's 3%, and HISS's 6%. HSE06's gap of amorphous InGaZnO₄ is 21% under measured ones, and DD-PBE0's and HISS's are 8 to 9% over.", "cell": {"atoms": "In48 Ga24 O108", "side_Å": 13.25, "film's_density_g/cm³": 6.44}, "site": "cell 1, site 134, an O that was chosen at random, apart from its cell's others", "cell's_gap_eV": {"r²SCAN": 1.44, "HSE06": 2.44, "DD-PBE0": 3.22, "HISS": 3.4, "HSE06, relaxed": 2.55}, "calculated_static_permittivity_in_the_correction": 14.8, "charges": [{"charge": "−1", "starting_structures": "45", "it_is": "a fluoride ion", "its_anions": [{"atom": "F", "its_metals_(and_how_many_O_each_has)": "In at 2.13 Å (4 O), In at 2.25 Å (5 O), In at 2.45 Å (4 O)", "Bader_charge_e": -0.81}], "from_the_chosen_site_Å": 3.97, "film's_change": {"furthest_move": "O by 1.59 Å", "move_over_0.5_Å": "3 O", "bonds_broken": "4 In–O and 1 Ga–O", "bonds_made": "3 In–O and 1 Ga–O"}, "atoms_within_3.5_Å_xyz": "F 0.00 0.00 0.00; In -1.52 1.47 -0.22; In 1.95 -0.80 0.78; In -1.61 -1.72 0.68; O 0.23 -1.96 1.68; O 2.36 1.25 0.70; O -2.60 0.13 0.95; O -1.22 -2.12 -1.31; O 0.10 2.80 0.10; O 1.45 0.48 -2.50; O 2.01 -2.04 -0.89; In 1.70 2.15 -1.23; O -1.76 1.21 -2.27; O -0.21 0.86 3.09; In 0.90 2.40 2.16", "its_own_atoms'_wavenumbers_cm⁻¹": [411, 256, 190], "formation_energy_eV": {"r²SCAN": -2.9, "HSE06": -2.87, "DD-PBE0": -3.24, "HISS": -3.63, "HSE06, relaxed": -2.89}, "of_which_the_images'_correction_in_r²SCAN_eV": 0.08, "to_add_for_a_free_energy_eV": {"against": "1 bar of F₂", "100 °C": 0.32}}], "note_on_the_runs": "A run of rough relaxations has up to four, with the time of all and the steps of the longest.", "run_times": ["rough r²SCAN relaxations of a search, in our DFT code, 14 runs (180 to 181 atoms): 189 to 1,843 s each on 4 vCPUs (AMD EPYC, Intel Xeon).", "relaxations with a learned potential, and not DFT (181 atoms): 9 s on one shared H100.", "r²SCAN relaxation and single point, in our DFT code (181 atoms): 351 s on 8 vCPUs (AMD EPYC).", "single points in HSE06, DD-PBE0, HISS, with the search for lower states, in our DFT code (181 atoms): 43 s on one H100.", "HSE06 relaxation and single point, in our DFT code (181 atoms): 24 s on one H100.", "r²SCAN force constants by finite differences, in our DFT code, 2 runs (180 to 181 atoms): 180 to 211 s each on 8 vCPUs (AMD EPYC).", "the molecule F₂ in each method, with its modes, in our DFT code (2 atoms): 170 s on 8 vCPUs (AMD EPYC).", "rough r²SCAN relaxations of a search, in our DFT code (180 atoms): 18 s on one H200.", "r²SCAN relaxation and single point, in our DFT code (180 atoms): 16 s on one H200.", "single points in HSE06, DD-PBE0, HISS, with the search for lower states, in our DFT code (180 atoms): 48 s on one H200.", "HSE06 relaxation and single point, in our DFT code (180 atoms): 24 s on one H200.", "single points in r²SCAN, HSE06, DD-PBE0, HISS, with the search for lower states, in our DFT code (180 atoms): 141 s on one H200.", "single points in HSE06, with the search for lower states, in our DFT code (180 atoms): 38 s on one H200."]}